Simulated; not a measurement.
{"series": "Responses to fields and strains: ZrO2 with n Al on cation sites, n Y on cation sites and n anion vacancies, in a cell of 32 formula units, stress-free", "what_changes": "the number n", "about": "These values are gathered from the members' own records, and the series may have further members that aren't given here. A pair of members is compared in the methods that have both. The methods disagree on it if two put it in opposite orders, each by more than any stated margin, and it's otherwise too close to tell if one is within that margin. Signs are counted likewise. A percentage is null where the mean size is within the margin. Agreement between methods doesn't show that they're right.", "quantities": [{"quantity": "the polar phase's mean static permittivity", "methods_and_checks": ["DFT, for one domain at 0 K, from structures that the learned potential PET-MAD proposed. Each functional has its own relaxations. Against measurements, the static permittivity of stress-free cells in r²SCAN+rVV10 had errors of −31 to +145% (8 values) in HfO2 and its alloys and −11 to +27% (6 values) in ZrO2 and its alloys."], "members": [{"member": "n = 0 (Zr32O64)", "r²SCAN+rVV10": 25.0, "r²SCAN": 25.8, "PBEsol": 26.4, "LDA": 24.5, "HSE06": 24.8}, {"member": "n = 1 (Zr30AlYO63)", "r²SCAN+rVV10": 25.3, "r²SCAN": 26.1, "PBEsol": 26.6, "LDA": 25.0, "HSE06": 25.2}, {"member": "n = 2 (Zr28Al2Y2O62)", "note": "Its own record lists a doubt. Of two searches for the stress-free polar phase, before any neutral vacancy was added, the less distorted cell was kept, which lay 13% of the way to another phase or variant. The other, at 38%, was 8 meV per formula unit lower in r²SCAN+rVV10.", "r²SCAN+rVV10": 25.1, "r²SCAN": 26.0, "PBEsol": 26.3, "LDA": 24.9, "HSE06": 25.2}], "agreement": {"margin": 0.2, "all methods": {"on_each_member's_sign": {"agree": 3, "disagree": 0}, "on_each_pair's_order": {"agree": 0, "disagree": 0, "too_close_to_tell": 3}}, "r²SCAN against r²SCAN+rVV10": {"on_each_member's_sign": {"agree": 3, "disagree": 0}, "on_each_pair's_order": {"agree": 1, "disagree": 0, "too_close_to_tell": 2}, "mean_difference": 0.833, "mean_absolute_difference_as_percent_of_the_mean_size": 3.3, "mean_absolute_difference_in_changes_between_members_as_percent_of_their_mean_size": 33.3}, "PBEsol against r²SCAN+rVV10": {"on_each_member's_sign": {"agree": 3, "disagree": 0}, "on_each_pair's_order": {"agree": 0, "disagree": 0, "too_close_to_tell": 3}, "mean_difference": 1.3, "mean_absolute_difference_as_percent_of_the_mean_size": 5.2, "mean_absolute_difference_in_changes_between_members_as_percent_of_their_mean_size": 66.7}, "LDA against r²SCAN+rVV10": {"on_each_member's_sign": {"agree": 3, "disagree": 0}, "on_each_pair's_order": {"agree": 1, "disagree": 0, "too_close_to_tell": 2}, "mean_difference": -0.333, "mean_absolute_difference_as_percent_of_the_mean_size": 1.3, "mean_absolute_difference_in_changes_between_members_as_percent_of_their_mean_size": 100.0}, "HSE06 against r²SCAN+rVV10": {"on_each_member's_sign": {"agree": 3, "disagree": 0}, "on_each_pair's_order": {"agree": 1, "disagree": 0, "too_close_to_tell": 2}, "mean_difference": -0.0667, "mean_absolute_difference_as_percent_of_the_mean_size": 0.5, "mean_absolute_difference_in_changes_between_members_as_percent_of_their_mean_size": 100.0}}}, {"quantity": "the polar phase's e33, in C/m²", "methods_and_checks": ["DFT, for one domain at 0 K, from structures that the learned potential PET-MAD proposed. Each functional has its own relaxations. Signs are for an axis along the polarisation, as counted from the fluorite structure. This quantity wasn't checked against measurements in HfO2 or ZrO2."], "members": [{"member": "n = 0 (Zr32O64)", "r²SCAN+rVV10": -1.66, "r²SCAN": -1.48, "PBEsol": -1.56, "LDA": -1.78, "HSE06": -1.41}, {"member": "n = 1 (Zr30AlYO63)", "r²SCAN+rVV10": -1.63, "r²SCAN": -1.46, "PBEsol": -1.55, "LDA": -1.79, "HSE06": -1.39}, {"member": "n = 2 (Zr28Al2Y2O62)", "note": "Its own record lists a doubt. Of two searches for the stress-free polar phase, before any neutral vacancy was added, the less distorted cell was kept, which lay 13% of the way to another phase or variant. The other, at 38%, was 8 meV per formula unit lower in r²SCAN+rVV10.", "r²SCAN": -1.79, "PBEsol": -1.89, "LDA": -2.19, "HSE06": -1.72}]}, {"quantity": "the polar phase's d33 with its plane clamped, in pm/V", "methods_and_checks": ["DFT, for one domain at 0 K, from structures that the learned potential PET-MAD proposed. Each functional has its own relaxations. Signs are for an axis along the polarisation, as counted from the fluorite structure. This quantity wasn't checked against measurements in HfO2 or ZrO2."], "members": [{"member": "n = 0 (Zr32O64)", "r²SCAN+rVV10": -4.43, "r²SCAN": -3.9, "PBEsol": -4.29, "LDA": -4.76, "HSE06": -3.56}, {"member": "n = 1 (Zr30AlYO63)", "r²SCAN+rVV10": -4.4, "r²SCAN": -3.93, "PBEsol": -4.32, "LDA": -4.81, "HSE06": -3.63}, {"member": "n = 2 (Zr28Al2Y2O62)", "note": "Its own record lists a doubt. Of two searches for the stress-free polar phase, before any neutral vacancy was added, the less distorted cell was kept, which lay 13% of the way to another phase or variant. The other, at 38%, was 8 meV per formula unit lower in r²SCAN+rVV10.", "r²SCAN": -5.29, "PBEsol": -5.87, "LDA": -6.72, "HSE06": -4.91}]}, {"quantity": "the tetragonal phase's mean static permittivity", "methods_and_checks": ["DFT, for one domain at 0 K, from structures that the learned potential PET-MAD proposed. Each functional has its own relaxations. Against measurements, the static permittivity of stress-free cells in r²SCAN+rVV10 had errors of −31 to +145% (8 values) in HfO2 and its alloys and −11 to +27% (6 values) in ZrO2 and its alloys."], "members": [{"member": "n = 0 (Zr32O64)", "r²SCAN+rVV10": 48.7, "r²SCAN": 56.8, "PBEsol": 51.5, "LDA": 40.2, "HSE06": 52.3}, {"member": "n = 1 (Zr30AlYO63)", "r²SCAN+rVV10": 41.2, "r²SCAN": 47.9, "PBEsol": 44.0, "LDA": 36.6, "HSE06": 45.5}, {"member": "n = 2 (Zr28Al2Y2O62)", "note": "In r²SCAN and HSE06 the tetragonal cell has distorted with the cell's own period, and only 71% of the Hf and Zr that could have eight bonds keep them. That can halve its permittivity. The other methods are in a less distorted form.", "r²SCAN+rVV10": 32.5, "r²SCAN": 33.8, "PBEsol": 36.6, "LDA": 31.9, "HSE06": 32.8}], "agreement": {"margin": 0.4, "all methods": {"on_each_member's_sign": {"agree": 3, "disagree": 0}, "on_each_pair's_order": {"agree": 3, "disagree": 0}}, "r²SCAN against r²SCAN+rVV10": {"on_each_member's_sign": {"agree": 3, "disagree": 0}, "on_each_pair's_order": {"agree": 3, "disagree": 0}, "mean_difference": 5.37, "mean_absolute_difference_as_percent_of_the_mean_size": 13.2, "mean_absolute_difference_in_changes_between_members_as_percent_of_their_mean_size": 42.0}, "PBEsol against r²SCAN+rVV10": {"on_each_member's_sign": {"agree": 3, "disagree": 0}, "on_each_pair's_order": {"agree": 3, "disagree": 0}, "mean_difference": 3.23, "mean_absolute_difference_as_percent_of_the_mean_size": 7.9, "mean_absolute_difference_in_changes_between_members_as_percent_of_their_mean_size": 8.0}, "LDA against r²SCAN+rVV10": {"on_each_member's_sign": {"agree": 3, "disagree": 0}, "on_each_pair's_order": {"agree": 3, "disagree": 0}, "mean_difference": -4.57, "mean_absolute_difference_as_percent_of_the_mean_size": 11.2, "mean_absolute_difference_in_changes_between_members_as_percent_of_their_mean_size": 48.8}, "HSE06 against r²SCAN+rVV10": {"on_each_member's_sign": {"agree": 3, "disagree": 0}, "on_each_pair's_order": {"agree": 3, "disagree": 0}, "mean_difference": 2.73, "mean_absolute_difference_as_percent_of_the_mean_size": 6.7, "mean_absolute_difference_in_changes_between_members_as_percent_of_their_mean_size": 24.7}}}, {"quantity": "the monoclinic phase's mean static permittivity", "methods_and_checks": ["DFT, for one domain at 0 K, from structures that the learned potential PET-MAD proposed. Each functional has its own relaxations. Against measurements, the static permittivity of stress-free cells in r²SCAN+rVV10 had errors of −31 to +145% (8 values) in HfO2 and its alloys and −11 to +27% (6 values) in ZrO2 and its alloys."], "members": [{"member": "n = 0 (Zr32O64)", "r²SCAN+rVV10": 19.8, "r²SCAN": 20.1, "PBEsol": 20.6, "LDA": 19.5, "HSE06": 19.2}, {"member": "n = 1 (Zr30AlYO63)", "r²SCAN+rVV10": 19.6, "r²SCAN": 20.0, "PBEsol": 20.7, "LDA": 19.4, "HSE06": 19.3}, {"member": "n = 2 (Zr28Al2Y2O62)", "r²SCAN+rVV10": 19.0, "r²SCAN": 19.4, "PBEsol": 19.9, "LDA": 18.8, "HSE06": 18.8}], "agreement": {"margin": 0.2, "all methods": {"on_each_member's_sign": {"agree": 3, "disagree": 0}, "on_each_pair's_order": {"agree": 2, "disagree": 0, "too_close_to_tell": 1}}, "r²SCAN against r²SCAN+rVV10": {"on_each_member's_sign": {"agree": 3, "disagree": 0}, "on_each_pair's_order": {"agree": 2, "disagree": 0, "too_close_to_tell": 1}, "mean_difference": 0.367, "mean_absolute_difference_as_percent_of_the_mean_size": 1.9, "mean_absolute_difference_in_changes_between_members_as_percent_of_their_mean_size": 12.5}, "PBEsol against r²SCAN+rVV10": {"on_each_member's_sign": {"agree": 3, "disagree": 0}, "on_each_pair's_order": {"agree": 2, "disagree": 0, "too_close_to_tell": 1}, "mean_difference": 0.933, "mean_absolute_difference_as_percent_of_the_mean_size": 4.8, "mean_absolute_difference_in_changes_between_members_as_percent_of_their_mean_size": 37.5}, "LDA against r²SCAN+rVV10": {"on_each_member's_sign": {"agree": 3, "disagree": 0}, "on_each_pair's_order": {"agree": 2, "disagree": 0, "too_close_to_tell": 1}, "mean_difference": -0.233, "mean_absolute_difference_as_percent_of_the_mean_size": 1.2, "mean_absolute_difference_in_changes_between_members_as_percent_of_their_mean_size": 12.5}, "HSE06 against r²SCAN+rVV10": {"on_each_member's_sign": {"agree": 3, "disagree": 0}, "on_each_pair's_order": {"agree": 2, "disagree": 0, "too_close_to_tell": 1}, "mean_difference": -0.367, "mean_absolute_difference_as_percent_of_the_mean_size": 1.9, "mean_absolute_difference_in_changes_between_members_as_percent_of_their_mean_size": 50.0}}}]}